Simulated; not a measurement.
{"material": "amorphous SiO₂/largely crystalline HfO₂ with an oxide layer of 75% V and 25% Mg", "family": "dipole layers between amorphous silica and largely crystalline hafnia", "design": {"dopant": "Mg", "codopant": "V", "share": 75}, "added_cations_1e14_per_cm2": {"Mg": 1.81, "V": 5.44}, "method": "Learned potentials made this structure. NEP89 quenched the two films, and PET-MAD relaxed them, and then, with every mass set to 25 u, melted the middle of the stack at 5000 K, held it at 3200 K for 4.5 ps, cooled it to 1400 K in 9 ps and then to 100 K, and relaxed it. r²SCAN at 500 eV (PAW, Γ point, dipole correction) then relaxed it for up to 12 steps, towards 0.12 eV/Å. Atoms tagged 0 stayed where the potentials put them, and those tagged 2 moved as one body. The undoped stacks' and crystalline oxides' values were calculated beforehand in the DFT code, with the same PAW files. A threshold shift is the vacuum step of a blank, which is the same stack with a layer of HfO₂, less this stack's.", "check_against_measurements": "This method missed its check: for six elements, differences between mean shifts were 0.32 V off, where 0.25 was allowed and predicting no change gives 0.44. That supports a large change's direction, and not its size. The other quantities are unchecked. No measured shift was compared for V.", "limits": "There is no silicon channel, gate metal or fixed charge, and the layer was put at the interface by hand. The potentials have no explicit long-range electrostatics. PET-MAD's energies favour large dipoles more than r²SCAN's do, so it probably exaggerates differences between layers. The slab's free faces can set its gap. The melt's height is fixed by an assumed volume for each oxide, which the added thickness mostly repeats.", "note": "This is one small glass. Its step scatters from glass to glass by 0.6 to 1.2 V, depending on the layer, so only the mean of many is a prediction. A state's shares are as the DFT code divides it among the atoms, and another division would give other shares.", "zero_of_the_shifts": "The blank only adds HfO₂ to HfO₂, which should shift nothing, yet its vacuum step lies 0.26 ± 0.05 V from that of the stack with no layer, for an unknown cause. So the zero of these shifts is unsure by about that much, and those from the blank were mostly more negative than the measured ones. This layer's mean shift is negative from the blank and positive from the stack with no layer, so the calculation doesn't show which way it moves a threshold.", "threshold_shift_of_all_cells_V": {"mean": -0.154, "standard_error": 0.07, "cells": 122, "mean_from_the_stack_with_no_layer": 0.121}, "r2SCAN": {"vacuum_step_hafnia_less_silica_eV": -1.742, "slab_gap_eV": 1.371, "highest_filled_state_shares": {"Si": 0.05, "O": 0.94, "Hf": 0.0, "V": 0.0, "Mg": 0.01}, "lowest_empty_state_shares": {"Si": 0.0, "O": 0.23, "Hf": 0.01, "V": 0.76, "Mg": 0.0}, "threshold_shift_V": 0.142, "largest_force_left_eV_per_angstrom": 0.107, "dopants": {"Mg": {"effective_coordination_number": 4.12, "oxygen_bond_angstrom": 1.985, "share_of_its_oxygens_on_Si": 0.44, "share_of_its_oxygens_on_Hf": 0.44}, "V": {"effective_coordination_number": 4.02, "oxygen_bond_angstrom": 1.732, "share_of_its_oxygens_on_Si": 0.09, "share_of_its_oxygens_on_Hf": 0.59}}, "Si_O_Si_bridges": 45, "oxygens_on_one_Si": 6, "O_O_bonds": 0}, "structure_from_the_learned_potentials": {"cell_angstrom": [10.5, 10.5, 29.0], "elements": "Si Si Si Si O Si O O O O O O O O Si O Si O O O O Si Si O Si O Si Si O Si O Si O O Si O O Si Si O Si O O O Si O Si O O O O O O O O Si O O O Si O O O O O O Si O O O Si O O O O Hf Hf Hf O O Hf O Hf O Hf O O Hf O O Hf Hf O O Hf Hf O O Hf Hf O O O O Hf O O Hf O Hf O O Hf O O O O O O O Hf O O O O Hf Hf O O O O O Hf Hf O O O O O O O O Hf Hf V O O O O V O O O O O Mg O Mg O V O O V V O O V O O", "tags": "1011010101001010100110011001000000101001000111001101111100101101010111101222222221111221111221211111112211122121212122121112112122111222121222221111111111111111111111111", "positions_angstrom": [[5.365, 10.413, 11.473], [0.029, 0.477, 6.008], [5.48, 2.894, 11.835], [1.483, 1.105, 9.733], [0.359, 4.674, 5.369], [8.464, 2.92, 11.257], [9.82, 3.483, 7.391], [9.43, 9.263, 11.712], [0.684, 6.24, 7.578], [8.612, 1.282, 11.4], [0.181, 1.954, 5.356], [3.672, 9.9, 7.66], [10.336, 7.528, 9.858], [10.15, 7.222, 5.38], [4.385, 3.981, 9.282], [7.643, 7.976, 5.458], [10.322, 6.137, 8.958], [6.54, 6.491, 7.256], [8.519, 3.264, 5.088], [5.046, 10.389, 9.873], [1.458, 8.61, 11.818], [5.299, 6.483, 8.268], [2.772, 0.63, 7.059], [1.539, 4.699, 14.786], [8.311, 10.248, 11.069], [7.267, 3.893, 7.31], [9.726, 9.904, 8.529], [1.504, 4.041, 10.629], [4.418, 3.445, 7.759], [9.18, 8.419, 5.884], [9.658, 9.838, 5.209], [4.358, 3.107, 6.189], [4.987, 6.878, 5.177], [2.139, 1.494, 8.287], [9.574, 7.38, 13.931], [1.559, 10.446, 6.216], [2.445, 0.462, 10.882], [0.732, 6.16, 5.948], [6.57, 6.749, 5.668], [5.331, 8.015, 8.795], [3.713, 6.039, 5.84], [9.44, 8.628, 7.503], [3.912, 6.239, 7.444], [5.037, 2.907, 10.27], [4.317, 9.238, 8.98], [4.124, 9.469, 12.121], [8.556, 4.02, 8.265], [9.779, 0.637, 7.453], [6.849, 9.791, 11.644], [9.456, 6.007, 14.792], [2.232, 6.563, 5.447], [0.994, 2.501, 10.36], [5.306, 5.341, 9.392], [10.083, 6.9, 12.457], [8.38, 3.195, 9.631], [10.479, 8.079, 11.384], [7.074, 5.351, 5.017], [8.817, 5.601, 8.588], [9.577, 3.723, 12.009], [9.993, 3.36, 5.78], [0.48, 5.056, 9.931], [5.271, 1.32, 12.223], [3.708, 4.437, 5.492], [0.501, 10.292, 9.475], [3.584, 1.677, 6.1], [5.653, 8.329, 19.253], [7.146, 3.866, 5.686], [2.89, 4.26, 9.796], [3.08, 8.624, 9.838], [8.41, 9.974, 9.466], [2.715, 9.391, 11.204], [5.812, 2.971, 5.455], [7.982, 7.689, 19.76], [0.694, 6.464, 23.93], [7.698, 6.463, 23.923], [4.197, 10.344, 22.452], [5.946, 2.509, 23.553], [7.697, 10.346, 22.454], [5.947, 3.98, 22.16], [9.449, 6.508, 21.967], [9.446, 2.509, 23.56], [8.11, 8.046, 14.044], [4.175, 9.548, 18.605], [7.611, 0.022, 20.321], [3.247, 5.104, 13.488], [5.948, 6.507, 21.967], [9.448, 3.98, 22.169], [6.031, 6.471, 19.808], [8.117, 0.153, 15.257], [6.082, 6.476, 15.346], [0.966, 9.3, 18.753], [7.697, 5.094, 22.45], [7.693, 3.657, 23.98], [4.054, 5.645, 18.109], [0.697, 5.096, 22.455], [7.923, 6.086, 16.218], [5.877, 3.382, 18.557], [2.821, 8.158, 19.183], [7.524, 9.269, 18.654], [2.228, 1.722, 19.924], [0.444, 2.49, 19.739], [5.964, 0.21, 18.255], [2.444, 1.26, 21.97], [2.446, 9.232, 22.169], [9.441, 1.254, 19.779], [0.767, 0.047, 20.372], [1.083, 3.121, 16.795], [0.695, 10.347, 22.456], [5.949, 1.257, 21.97], [7.831, 3.859, 18.255], [2.443, 6.511, 21.972], [3.573, 3.348, 16.988], [4.197, 5.095, 22.451], [4.389, 8.025, 16.77], [4.198, 6.461, 23.926], [7.542, 4.213, 16.326], [9.446, 9.231, 22.164], [4.198, 3.654, 23.978], [2.639, 9.668, 14.683], [5.948, 9.229, 22.163], [5.981, 1.515, 19.845], [4.157, 2.456, 19.854], [7.637, 5.159, 20.203], [0.696, 1.214, 23.931], [6.41, 6.122, 17.792], [9.457, 6.293, 19.827], [2.447, 2.508, 23.556], [2.475, 0.313, 18.425], [7.695, 8.905, 23.98], [0.694, 8.906, 23.981], [0.654, 5.268, 20.379], [4.313, 0.02, 20.341], [2.329, 6.148, 19.61], [2.446, 7.759, 23.557], [4.197, 8.904, 23.98], [0.697, 3.657, 23.983], [3.699, 5.436, 15.617], [7.697, 1.214, 23.929], [9.772, 2.982, 14.927], [4.196, 1.212, 23.925], [2.447, 3.981, 22.167], [9.446, 1.26, 21.973], [5.947, 7.757, 23.553], [9.446, 7.758, 23.553], [4.084, 3.856, 18.512], [2.501, 3.961, 19.24], [3.624, 6.905, 13.244], [0.451, 0.635, 15.739], [9.031, 5.56, 17.97], [10.252, 2.2, 16.25], [0.149, 8.481, 14.445], [4.597, 3.859, 12.771], [9.122, 2.288, 17.643], [5.776, 9.45, 14.729], [0.436, 7.535, 19.39], [10.389, 4.428, 13.537], [7.023, 3.302, 11.919], [4.18, 8.59, 13.989], [1.319, 8.777, 16.834], [2.15, 4.587, 16.398], [1.571, 5.74, 17.411], [1.752, 4.463, 12.187], [4.914, 6.46, 16.592], [1.154, 9.569, 15.366], [4.253, 5.568, 20.408], [7.825, 2.471, 19.83], [7.368, 9.243, 15.178], [7.686, 8.368, 16.779], [9.502, 10.065, 18.515]]}, "structure_after_r2SCAN": {"cell_angstrom": [10.5, 10.5, 29.0], "elements": "Si Si Si Si O Si O O O O O O O O Si O Si O O O O Si Si O Si O Si Si O Si O Si O O Si O O Si Si O Si O O O Si O Si O O O O O O O O Si O O O Si O O O O O O Si O O O Si O O O O Hf Hf Hf O O Hf O Hf O Hf O O Hf O O Hf Hf O O Hf Hf O O Hf Hf O O O O Hf O O Hf O Hf O O Hf O O O O O O O Hf O O O O Hf Hf O O O O O Hf Hf O O O O O O O O Hf Hf V O O O O V O O O O O Mg O Mg O V O O V V O O V O O", "tags": "1011010101001010100110011001000000101001000111001101111100101101010111101222222221111221111221211111112211122121212122121112112122111222121222221111111111111111111111111", "positions_angstrom": [[5.356, 10.283, 11.455], [0.029, 0.477, 6.008], [5.492, 2.756, 11.778], [1.488, 1.065, 9.725], [0.359, 4.674, 5.369], [8.444, 2.807, 11.219], [9.82, 3.483, 7.391], [9.415, 9.161, 11.728], [0.684, 6.24, 7.578], [8.556, 1.17, 11.372], [0.181, 1.954, 5.356], [3.672, 9.9, 7.66], [10.362, 7.52, 9.81], [10.15, 7.222, 5.38], [4.39, 3.958, 9.286], [7.643, 7.976, 5.458], [10.333, 6.114, 8.951], [6.54, 6.491, 7.256], [8.519, 3.264, 5.088], [5.021, 10.342, 9.872], [1.439, 8.523, 11.819], [5.299, 6.483, 8.268], [2.772, 0.63, 7.059], [1.6, 4.089, 14.851], [8.292, 10.128, 11.067], [7.267, 3.893, 7.31], [9.726, 9.904, 8.529], [1.479, 3.976, 10.622], [4.418, 3.445, 7.759], [9.18, 8.419, 5.884], [9.658, 9.838, 5.209], [4.358, 3.107, 6.189], [4.987, 6.878, 5.177], [2.139, 1.494, 8.287], [9.502, 6.863, 13.772], [1.559, 10.446, 6.216], [2.429, 0.403, 10.892], [0.732, 6.16, 5.948], [6.57, 6.749, 5.668], [5.325, 8.004, 8.809], [3.713, 6.039, 5.84], [9.44, 8.628, 7.503], [3.912, 6.239, 7.444], [5.066, 2.839, 10.217], [4.292, 9.208, 8.966], [4.107, 9.334, 12.096], [8.556, 4.02, 8.265], [9.779, 0.637, 7.453], [6.83, 9.644, 11.627], [9.474, 5.45, 14.588], [2.232, 6.563, 5.447], [0.966, 2.446, 10.34], [5.29, 5.333, 9.396], [10.06, 6.69, 12.271], [8.374, 3.16, 9.613], [10.461, 7.983, 11.364], [7.074, 5.351, 5.017], [8.817, 5.601, 8.588], [9.573, 3.548, 11.998], [9.993, 3.36, 5.78], [0.49, 5.022, 9.922], [5.281, 1.193, 12.191], [3.708, 4.437, 5.492], [0.501, 10.269, 9.471], [3.584, 1.677, 6.1], [5.744, 7.364, 19.259], [7.146, 3.866, 5.686], [2.904, 4.2, 9.858], [3.042, 8.588, 9.804], [8.409, 9.907, 9.463], [2.679, 9.322, 11.187], [5.812, 2.971, 5.455], [8.073, 6.697, 19.69], [0.794, 5.435, 23.852], [7.798, 5.435, 23.845], [4.297, 9.316, 22.374], [6.046, 1.481, 23.475], [7.797, 9.318, 22.376], [6.047, 2.951, 22.082], [9.549, 5.48, 21.889], [9.546, 1.48, 23.482], [8.033, 7.508, 13.872], [4.279, 8.57, 18.534], [7.717, -0.954, 20.262], [3.21, 4.776, 13.506], [6.048, 5.479, 21.889], [9.548, 2.952, 22.091], [6.115, 5.491, 19.731], [8.142, -0.58, 15.366], [6.225, 5.686, 15.279], [1.06, 8.329, 18.682], [7.797, 4.066, 22.372], [7.793, 2.628, 23.902], [4.234, 4.787, 18.062], [0.797, 4.068, 22.378], [8.054, 5.231, 16.148], [5.962, 2.414, 18.453], [2.904, 7.2, 19.138], [7.62, 8.297, 18.616], [2.372, 0.707, 19.851], [0.583, 1.473, 19.668], [6.065, -0.763, 18.201], [2.544, 0.232, 21.892], [2.546, 8.204, 22.091], [9.548, 0.281, 19.723], [0.882, -0.959, 20.303], [1.224, 2.398, 16.772], [0.795, 9.318, 22.378], [6.049, 0.228, 21.892], [7.889, 2.95, 18.146], [2.543, 5.482, 21.894], [3.741, 2.577, 16.864], [4.297, 4.067, 22.373], [4.558, 7.22, 16.782], [4.298, 5.433, 23.848], [7.662, 3.364, 16.211], [9.546, 8.203, 22.086], [4.298, 2.626, 23.9], [2.608, 9.087, 14.618], [6.048, 8.2, 22.085], [6.072, 0.553, 19.767], [4.253, 1.524, 19.763], [7.732, 4.166, 20.106], [0.796, 0.186, 23.853], [6.547, 5.233, 17.703], [9.563, 5.32, 19.753], [2.547, 1.48, 23.478], [2.587, -0.667, 18.341], [7.795, 7.877, 23.902], [0.794, 7.878, 23.903], [0.752, 4.28, 20.299], [4.393, -0.932, 20.274], [2.42, 5.207, 19.578], [2.546, 6.731, 23.479], [4.297, 7.875, 23.902], [0.797, 2.628, 23.905], [3.794, 4.766, 15.579], [7.797, 0.185, 23.851], [9.956, 2.313, 14.86], [4.296, 0.184, 23.847], [2.547, 2.953, 22.089], [9.546, 0.231, 21.895], [6.047, 6.729, 23.475], [9.546, 6.729, 23.475], [4.186, 2.982, 18.446], [2.592, 3.019, 19.099], [3.583, 6.565, 13.253], [0.502, -0.099, 15.83], [9.143, 4.65, 17.878], [10.379, 1.504, 16.201], [0.042, 7.933, 14.429], [4.582, 3.659, 12.732], [9.246, 1.481, 17.548], [5.769, 8.836, 14.81], [0.521, 6.592, 19.381], [10.482, 3.87, 13.577], [7.017, 3.197, 11.9], [4.208, 8.242, 13.84], [1.391, 7.909, 16.727], [2.282, 3.841, 16.411], [1.7, 4.973, 17.459], [1.682, 4.262, 12.219], [5.068, 5.653, 16.524], [1.168, 8.858, 15.354], [4.358, 4.506, 20.327], [7.926, 1.489, 19.702], [7.367, 8.537, 15.185], [7.777, 7.508, 16.694], [9.593, 9.116, 18.455]]}, "run_times": ["melt and quench of 2 cells with the learned potential PET-MAD, 64 runs (169 atoms): 4,422 to 5,879 s each on 4 vCPUs (AMD EPYC).", "r²SCAN relaxation, 128 runs (169 atoms): 109 to 1,428 s each on 16 vCPUs (AMD EPYC, Intel Xeon).", "HSE06 single point, 4 runs (169 atoms): 686 to 1,022 s each on 16 vCPUs (AMD EPYC)."]}